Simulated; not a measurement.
{"formula": "Tl3Ce3VSe8", "space_group": "R-3m", "property": "magnetic ground state among collinear orders", "method": {"name": "r²SCAN+rVV10", "program": "dft", "known_error": "On compounds of Ce, Yb and the actinides in our tests, it told rightly whether a magnet has a net moment or is an antiferromagnet in 29 of 41, and gave moments to 30 of 43 that have no magnetic order. Its competing phases and elements may have used any of our builds. Put on one zero, their energies agreed within 0.13 meV per atom in nine of ten, but about one magnetic run in fifty ended in another state."}, "notes": ["The moments are spins alone, and a site's is that within a sphere whose radius is about 0.4 of its atom's shortest bond.", "A label such as Se2 counts that element's sites, in the structure's order.", "The values with spin–orbit coupling rest on a further run, with no atom moved and the spins started along c. All the others leave it out. A small change in Ce's spin doesn't show that the coupling matters little.", "The polarisation is averaged over about 0.1 eV.", "r²SCAN leaves the 4f electron of trivalent Ce at the Fermi level, which can make an insulator a metal. A partly filled 4f shell has several states in r²SCAN, and a calculation can end in one that is up to 0.1 eV per atom above the lowest.", "Without a U, r²SCAN+rVV10 can turn an insulating sulfide or selenide with moments into a metal, as r²SCAN did GaV₄S₈ in our tests, though most such metals had no gap in HSE06 either.", "r²SCAN+rVV10 can give a metal moments that are too large, or that the real one lacks, and can choose the wrong order.", "The moment on Ce is the spin alone, without the orbital moment, which opposes the spin and is usually larger."], "caution": "Some of these results are doubtful; see the notes after them.", "values": {"magnetic_order": "ferromagnetic", "kind_of_order_is_decided_in_this_method": false, "net_moment_μB_per_formula_unit": 4.0, "magnetisation_T": 0.1, "site_moments_μB": {"Ce": 0.75, "V": 1.87, "Se2": -0.05}, "spin_polarisation_at_fermi_level_percent": 100, "whole_band_gap_of_the_insulating_spin_eV": 1.37, "with_spin_orbit": {"sizes_of_spin_moments_μB": {"Ce": 0.69, "V": 1.97}, "net_spin_moment_μB_per_formula_unit": 3.97}, "without_it_on_the_same_k_points": {"sizes_of_spin_moments_μB": {"Ce": 0.72, "V": 1.88}, "net_spin_moment_μB_per_formula_unit": 4.0}}, "structure": {"cell": {"a": 8.304, "c": 23.071}, "sites": [["Tl", "9d", 0.5, 0, 0.5], ["Ce", "9e", 0.5, 0, 0], ["V", "3a", 0, 0, 0], ["Se", "6c", 0, 0, 0.2618], ["Se", "18h", 0.1528, 0.8472, 0.0652]], "relaxed_in": "r²SCAN+rVV10", "starting_structure": "a calculated one from the Alexandria database"}, "ground_state": {"method": "r²SCAN+rVV10", "program": "dft", "energy_above_hull_meV_per_atom": 74}, "notes_on_the_results": {"notes": ["By their coarse meshes of k-points, the list's energies can be several meV off.", "The magnetic order is undecided, since the states that were compared may fill their orbitals differently. The values are for the one that ends lowest.", "This is the lowest state found from 11 collinear starts. The list's distances and energies, per Ce or V atom, are from rougher runs with fewer k-points, on the structure relaxed from parallel spins. With the two compared states relaxed and with the full k-points, the best other state lies 7.2 meV per Ce or V atom higher. The list leaves out further states, from +0.7 up.", "The rougher runs and the final ones disagree by far more than their k-points explain, so they probably reached different fillings of the orbitals. So the differences from parallel spins in the list aren't couplings of the spins, and the order is in doubt.", "The V ions lie on a symmetry axis and, by a rough count from the net moment, may have their d level partly filled. Uniform strains that split it led to no clearly lower state, but no run started from a Jahn–Teller distortion that alternates from ion to ion. So r²SCAN+rVV10 could have missed a gap that needs such a distortion, or an order of the orbitals or charges.", "It is a half-metal, with its gap in the minority spin."]}}